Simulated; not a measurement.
{"formula": "Sc3VO6", "space_group": "R-3", "property": "surface energy and band edges", "of": {"face": "(1 0 -1 1)", "terminations": ["ScO2, with V at 0.47 Å beneath it as cut", "O, with Sc at 0.39 Å, O at 0.74 Å and O at 1.31 Å beneath it as cut"]}, "method": {"name": "r²SCAN+U (U = 1 eV on V) on a slab", "program": "dft"}, "notes": ["The cut breaks 16.0 Sc–O (2.05 to 2.19 Å) and 2.7 V–O (2.03 Å) bonds per nm², for the two new faces together.", "The slab's two sides differ, so its energy and stress are their means, and any pair of numbers is in the order of the terminations.", "With a U, the d or f electrons at a face may have several states, and no other was sought.", "The slab is bare and stoichiometric. A learned potential (PET-OMat) chose its cut.", "The remaining notes are on the crystal's structure and ground state.", "In our tests on oxides, the gap in r²SCAN with a U missed measured ones by 0.5 eV on average, and was about as often too wide as too narrow.", "r²SCAN+U can choose the wrong magnetic order, or give one to a crystal that really has none."], "caution": "Some of these results are doubtful; see the notes after them.", "structure": {"cell": {"a": 8.818, "c": 10.244}, "sites": [["Sc", "18f", 0.0427, 0.2678, 0.2046], ["V", "3a", 0, 0, 0], ["V", "3b", 0, 0, 0.5], ["O", "18f", 0.0243, 0.2101, 0.4002], ["O", "18f", 0.027, 0.1873, 0.8768]], "relaxed_in": "r²SCAN+U (U = 1 eV on V)", "starting_structure": "a calculated one from the Alexandria database", "slab": {"atoms": 60, "thickness_A": 18.4, "surface_cell": {"a": 6.13, "b": 6.13, "gamma": 92.0}}}, "values": {"mean_surface_energy_J_per_m2": null, "ionisation_energy_eV": null, "electron_affinity_eV": null}, "ground_state": {"method": "r²SCAN+U", "program": "dft", "energy_above_hull_meV_per_atom": 3, "magnetic_order": "ferromagnetic", "kind_of_order_is_decided_in_this_method": false}, "notes_on_the_results": {"notes": ["As cut, the slab has an electric field inside, from a polar cut or from charge that passes between its sides, and it wasn't relaxed. Another termination of this face needn't have one. Such a field tilts a slab's levels, and makes its energy depend on its thickness. So its figures are unreliable, and none is given as a value.", "The remaining notes are on the crystal's structure and ground state.", "The magnetic order is undecided, since the lowest states are too close to rank with confidence.", "The gap depends on the order: in r²SCAN+U and on the same k-points, another state, with opposed spins and no net moment, has a gap that is 0.17 eV wider."], "on_the_method": {"known_error": "None applies, since it gives no value."}}, "run_times": {"this_property": ["The learned potential PET-OMat, first guess at the structure, which DFT may not use (20 atoms): 9 s on 4 vCPUs (AMD EPYC).", "The learned potential PET-OMat, screening and relaxations of candidate slabs, 7 runs: from 10 s (at most 96 atoms) to 9.4 min (at most 200 atoms, 5 faces) on 16 vCPUs (AMD EPYC), summing to 22 min.", "r²SCAN+U relaxation in a fixed cell, 7 runs (spin-polarised): from 42 s (20 atoms, 60 k-points, 5 steps) to 34 min (120 atoms, 3 k-points, cell with vacuum, 18 steps) on 16 vCPUs (AMD EPYC), summing to 65 min.", "r²SCAN+U single point, 13 runs (spin-polarised): from 15 s (20 atoms, 104 k-points) to 31 min (220 atoms, 4 k-points, cell with vacuum) on 16 vCPUs (AMD EPYC), summing to 70 min.", "r²SCAN+U single point, 2 runs (20 atoms, spin-polarised): 17 s (4×4×4 k-mesh) and 29 s (60 k-points) on 4 vCPUs (AMD EPYC).", "r²SCAN+U single point, 2 runs (spin-polarised, cell with vacuum): 7.5 min (60 atoms, 81 k-points) and 71 min (220 atoms, 24 k-points) on 32 vCPUs (AMD EPYC).", "r²SCAN+U single point with band energies (120 atoms, 9 k-points, bands at 20 k-points, spin-polarised, cell with vacuum): 11 min on 16 vCPUs (AMD EPYC).", "r²SCAN+U single point with band energies (20 atoms, 32 k-points, bands at 1 k-point, spin-polarised): 11 s on 4 vCPUs (AMD EPYC).", "HSE06 single point (20 atoms, 32 k-points, spin-polarised): 25 s on 16 vCPUs (AMD EPYC).", "HSE06 single point (80 atoms, 4 k-points, spin-polarised, cell with vacuum): 2.4 h on 32 vCPUs (AMD EPYC).", "Together these used 164 vCPU-hours.", "These runs were for 6 cuts of its faces together."]}}